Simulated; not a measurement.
{"material": "amorphous Si₀.₆Zn₀.₄O₁.₆ on 4H-SiC", "family": "amorphous insulators on GaN and silicon carbide", "design": {"channel": "4H-SiC", "host": "Si", "guest": "Zn", "share": 0.4, "nitrogen": 0}, "what": "one periodic stack of amorphous Si₀.₆Zn₀.₄O₁.₆ and 4H-SiC(0001), with two interfaces", "formula": "Zn18C120H24O84Si147", "method": "Quenched from the melt with the learned potential PET-MAD, and partly relaxed in r²SCAN with the channel's inner planes held. The barriers use this stack's line-up, HSE06 edges for the channel, and dielectric-dependent PBE0 edges for the vibrating glass. The channel is two mirrored halves, whose backs are capped with hydrogen and face each other across a gap.", "check_against_measurements": {"summary": "Barriers for holes were compared with 18 photoemission values from three groups, mostly of simple oxides on GaN. A change of insulator within one group's values was 0.63 eV off, against 1.03 eV for predicting no change, but among the metal oxides alone it was hardly better than predicting no change. Barriers for electrons failed the same check (1.6 eV off, no better than no change), and oxynitrides, the interface's own dipole and the other properties are unchecked.", "properties": {"barrier for holes": {"bar": "missed, with an error in a change of 0.63 eV, where 0.5 was allowed and predicting no change gives 1.03", "least_change_taken_as_resolved": "0.65 eV"}}, "failed": {"barrier for electrons": "an error in a change of 1.63 eV, against a bar of 0.50 and 1.60 for predicting no change"}}, "known_limit": "Against 12 measured cases on GaN and SiC, ten of this method's conduction edges were within about 0.8 eV, as often high as low. MgO's was about 3 eV too low, and that of an oxide of Al and Ti 1.5 eV too high. So a change in the barrier for electrons between insulators was no better than predicting none.", "caveats": ["By our own rule, a cell is partly crystallised if its cations' strongest Bragg peak is over half a perfect crystal's. Glassy ones have 0.15 to 0.4 of it, and some lie between.", "The hybrid's gaps of these glasses can miss those of real films by about 2 eV either way. Silica's is 9.9 eV against a measured 8.9 (Afanas'ev and Stesmans, 2000), and MgO's barriers on GaN are 2.3 eV for holes and 0.1 for electrons, against a measured 1.2 and 2.8 (Supardan and colleagues, 2019)."], "against_photoemission": "This very pair wasn't compared. In the check's SiO₂ on 4H-SiC, the insulator's conduction edge over the channel's valence edge is 0.13 eV above one group's measured value, and the barrier for holes is 0.88 eV above one group's measured value. This design may miss by another amount.", "quench_ps": 14.1, "partly_crystallised": false, "strongest_bragg_peak_of_the_cations": 0.208, "barriers_ev": {"electrons": 2.067, "holes": 1.814}, "r2scan_gap_at_one_k_point_ev": 2.313, "largest_force_left_ev_angstrom": 0.102, "structure_from_learned_potential": {"lattice_angstrom": [[9.228, 5.328, 0.0], [-9.228, 5.328, 0.0], [0.0, 0.0, 47.32]], "sites_fractional": [["Si", 0.0059, 0.5054, 0.58], ["Si", 0.1696, 0.8324, 0.5795], ["Si", 0.0047, 0.004, 0.5785], ["Si", 0.1704, 0.3354, 0.5778], ["Si", 0.3346, 0.6691, 0.5759], ["Si", 0.333, 0.1722, 0.5802], ["Si", 0.4956, 0.5016, 0.5785], ["Si", 0.6657, 0.8356, 0.5758], ["Si", 0.507, 0.0002, 0.5812], ["Si", 0.6696, 0.3431, 0.5817], ["Si", 0.8361, 0.6807, 0.5801], ["Si", 0.8299, 0.1617, 0.5804], ["C", 0.1666, 0.6679, 0.5643], ["C", 0.3373, 0.0035, 0.5688], ["C", 0.168, 0.1686, 0.565], ["C", 0.3333, 0.5013, 0.5643], ["C", 0.5002, 0.8364, 0.5641], ["C", 0.5014, 0.3366, 0.5667], ["C", 0.6648, 0.6661, 0.5657], ["C", 0.8364, 0.0015, 0.565], ["C", 0.6683, 0.1726, 0.5676], ["C", 0.8377, 0.5086, 0.5684], ["C", 0.0052, 0.8376, 0.566], ["C", 0.999, 0.3334, 0.5677], ["Si", 0.1659, 0.6667, 0.5252], ["Si", 0.3344, 0.0008, 0.527], ["Si", 0.1667, 0.1666, 0.5255], ["Si", 0.3334, 0.5, 0.525], ["Si", 0.4999, 0.8344, 0.525], ["Si", 0.5004, 0.3336, 0.5263], ["Si", 0.6661, 0.6658, 0.5256], ["Si", 0.8343, 0.0008, 0.5255], ["Si", 0.6667, 0.1679, 0.5269], ["Si", 0.8342, 0.5017, 0.5269], ["Si", 0.0009, 0.8337, 0.5259], ["Si", 0.9993, 0.3331, 0.5265], ["C", 0.1667, 0.5, 0.5127], ["C", 0.3333, 0.8333, 0.5127], ["C", 0.1667, 1.0, 0.5127], ["C", 0.3333, 0.3333, 0.5127], ["C", 0.5, 0.6667, 0.5127], ["C", 0.5, 0.1667, 0.5127], ["C", 0.6667, 0.5, 0.5127], ["C", 0.8333, 0.8333, 0.5127], ["C", 0.6667, 1.0, 0.5127], ["C", 0.8333, 0.3333, 0.5127], ["C", 0.0, 0.6667, 0.5127], ["C", 0.0, 0.1667, 0.5127], ["Si", 0.1667, 0.5, 0.4727], ["Si", 0.3333, 0.8333, 0.4727], ["Si", 0.1667, 1.0, 0.4727], ["Si", 0.3333, 0.3333, 0.4727], ["Si", 0.5, 0.6667, 0.4727], ["Si", 0.5, 0.1667, 0.4727], ["Si", 0.6667, 0.5, 0.4727], ["Si", 0.8333, 0.8333, 0.4727], ["Si", 0.6667, 1.0, 0.4727], ["Si", 0.8333, 0.3333, 0.4727], ["Si", 0.0, 0.6667, 0.4727], ["Si", 0.0, 0.1667, 0.4727], ["C", 0.1667, 0.6667, 0.4594], ["C", 0.3333, 0.0, 0.4594], ["C", 0.1667, 0.1667, 0.4594], ["C", 0.3333, 0.5, 0.4594], ["C", 0.5, 0.8333, 0.4594], ["C", 0.5, 0.3333, 0.4594], ["C", 0.6667, 0.6667, 0.4594], ["C", 0.8333, 0.0, 0.4594], ["C", 0.6667, 0.1667, 0.4594], ["C", 0.8333, 0.5, 0.4594], ["C", 0.0, 0.8333, 0.4594], ["C", 0.0, 0.3333, 0.4594], ["Si", 0.1667, 0.6667, 0.4195], ["Si", 0.3333, 0.0, 0.4195], ["Si", 0.1667, 0.1667, 0.4195], ["Si", 0.3333, 0.5, 0.4195], ["Si", 0.5, 0.8333, 0.4195], ["Si", 0.5, 0.3333, 0.4195], ["Si", 0.6667, 0.6667, 0.4195], ["Si", 0.8333, 0.0, 0.4195], ["Si", 0.6667, 0.1667, 0.4195], ["Si", 0.8333, 0.5, 0.4195], ["Si", 0.0, 0.8333, 0.4195], ["Si", 0.0, 0.3333, 0.4195], ["C", 1.0, 0.5, 0.4063], ["C", 0.1667, 0.8333, 0.4063], ["C", 0.0, 0.0, 0.4063], ["C", 0.1667, 0.3333, 0.4063], ["C", 0.3333, 0.6667, 0.4063], ["C", 0.3333, 0.1667, 0.4063], ["C", 0.5, 0.5, 0.4063], ["C", 0.6667, 0.8333, 0.4063], ["C", 0.5, 1.0, 0.4063], ["C", 0.6667, 0.3333, 0.4063], ["C", 0.8333, 0.6667, 0.4063], ["C", 0.8333, 0.1667, 0.4063], ["Si", 1.0, 0.5, 0.3663], ["Si", 0.1667, 0.8333, 0.3663], ["Si", 0.0, 0.0, 0.3663], ["Si", 0.1667, 0.3333, 0.3663], ["Si", 0.3333, 0.6667, 0.3663], ["Si", 0.3333, 0.1667, 0.3663], ["Si", 0.5, 0.5, 0.3663], ["Si", 0.6667, 0.8333, 0.3663], ["Si", 0.5, 1.0, 0.3663], ["Si", 0.6667, 0.3333, 0.3663], ["Si", 0.8333, 0.6667, 0.3663], ["Si", 0.8333, 0.1667, 0.3663], ["C", 0.1667, 0.6667, 0.353], ["C", 0.3333, 0.0, 0.353], ["C", 0.1667, 0.1667, 0.353], ["C", 0.3333, 0.5, 0.353], ["C", 0.5, 0.8333, 0.353], ["C", 0.5, 0.3333, 0.353], ["C", 0.6667, 0.6667, 0.353], ["C", 0.8333, 0.0, 0.353], ["C", 0.6667, 0.1667, 0.353], ["C", 0.8333, 0.5, 0.353], ["C", 0.0, 0.8333, 0.353], ["C", 0.0, 0.3333, 0.353], ["H", 0.1667, 0.6667, 0.3303], ["H", 0.3333, 0.0, 0.3303], ["H", 0.1667, 0.1667, 0.3303], ["H", 0.3333, 0.5, 0.3303], ["H", 0.5, 0.8333, 0.3303], ["H", 0.5, 0.3333, 0.3303], ["H", 0.6667, 0.6667, 0.3303], ["H", 0.8333, 0.0, 0.3303], ["H", 0.6667, 0.1667, 0.3303], ["H", 0.8333, 0.5, 0.3303], ["H", 0.0, 0.8333, 0.3303], ["H", 0.0, 0.3333, 0.3303], ["Si", 0.9998, 0.507, 0.0004], ["Si", 0.1669, 0.8376, 0.0018], ["Si", 0.9995, 0.0001, 0.0015], ["Si", 0.1654, 0.3345, 0.999], ["Si", 0.3269, 0.6695, 0.9979], ["Si", 0.3303, 0.1696, 0.9985], ["Si", 0.5024, 0.5056, 0.9973], ["Si", 0.6682, 0.8342, 0.9992], ["Si", 0.5017, 0.0055, 0.0005], ["Si", 0.6666, 0.3374, 0.0015], ["Si", 0.8349, 0.6756, 0.0014], ["Si", 0.8297, 0.17, 0.0015], ["C", 0.1663, 0.6704, 0.0142], ["C", 0.3343, 0.0047, 0.0128], ["C", 0.1653, 0.1688, 0.0132], ["C", 0.3327, 0.5038, 0.011], ["C", 0.4987, 0.8343, 0.0111], ["C", 0.4978, 0.3364, 0.0121], ["C", 0.6647, 0.6687, 0.0136], ["C", 0.8323, 0.0031, 0.0132], ["C", 0.6659, 0.1697, 0.0148], ["C", 0.833, 0.5052, 0.0132], ["C", 0.0027, 0.8378, 0.015], ["C", 0.9989, 0.337, 0.0123], ["Si", 0.1668, 0.6671, 0.0536], ["Si", 0.3336, 0.0013, 0.0531], ["Si", 0.1668, 0.1672, 0.0531], ["Si", 0.3335, 0.501, 0.0521], ["Si", 0.4995, 0.8328, 0.0525], ["Si", 0.4992, 0.3341, 0.0526], ["Si", 0.6655, 0.6665, 0.0531], ["Si", 0.833, 0.0004, 0.0534], ["Si", 0.6664, 0.1669, 0.054], ["Si", 0.8333, 0.501, 0.0533], ["Si", 0.0007, 0.8341, 0.0541], ["Si", 0.0001, 0.334, 0.053], ["C", 0.1667, 0.5, 0.0664], ["C", 0.3333, 0.8333, 0.0664], ["C", 0.1667, 1.0, 0.0664], ["C", 0.3333, 0.3333, 0.0664], ["C", 0.5, 0.6667, 0.0664], ["C", 0.5, 0.1667, 0.0664], ["C", 0.6667, 0.5, 0.0664], ["C", 0.8333, 0.8333, 0.0664], ["C", 0.6667, 1.0, 0.0664], ["C", 0.8333, 0.3333, 0.0664], ["C", 0.0, 0.6667, 0.0664], ["C", 0.0, 0.1667, 0.0664], ["Si", 0.1667, 0.5, 0.1064], ["Si", 0.3333, 0.8333, 0.1064], ["Si", 0.1667, 1.0, 0.1064], ["Si", 0.3333, 0.3333, 0.1064], ["Si", 0.5, 0.6667, 0.1064], ["Si", 0.5, 0.1667, 0.1064], ["Si", 0.6667, 0.5, 0.1064], ["Si", 0.8333, 0.8333, 0.1064], ["Si", 0.6667, 1.0, 0.1064], ["Si", 0.8333, 0.3333, 0.1064], ["Si", 0.0, 0.6667, 0.1064], ["Si", 0.0, 0.1667, 0.1064], ["C", 0.1667, 0.6667, 0.1197], ["C", 0.3333, 0.0, 0.1197], ["C", 0.1667, 0.1667, 0.1197], ["C", 0.3333, 0.5, 0.1197], ["C", 0.5, 0.8333, 0.1197], ["C", 0.5, 0.3333, 0.1197], ["C", 0.6667, 0.6667, 0.1197], ["C", 0.8333, 0.0, 0.1197], ["C", 0.6667, 0.1667, 0.1197], ["C", 0.8333, 0.5, 0.1197], ["C", 0.0, 0.8333, 0.1197], ["C", 0.0, 0.3333, 0.1197], ["Si", 0.1667, 0.6667, 0.1596], ["Si", 0.3333, 0.0, 0.1596], ["Si", 0.1667, 0.1667, 0.1596], ["Si", 0.3333, 0.5, 0.1596], ["Si", 0.5, 0.8333, 0.1596], ["Si", 0.5, 0.3333, 0.1596], ["Si", 0.6667, 0.6667, 0.1596], ["Si", 0.8333, 0.0, 0.1596], ["Si", 0.6667, 0.1667, 0.1596], ["Si", 0.8333, 0.5, 0.1596], ["Si", 0.0, 0.8333, 0.1596], ["Si", 0.0, 0.3333, 0.1596], ["C", 1.0, 0.5, 0.1728], ["C", 0.1667, 0.8333, 0.1728], ["C", 0.0, 0.0, 0.1728], ["C", 0.1667, 0.3333, 0.1728], ["C", 0.3333, 0.6667, 0.1728], ["C", 0.3333, 0.1667, 0.1728], ["C", 0.5, 0.5, 0.1728], ["C", 0.6667, 0.8333, 0.1728], ["C", 0.5, 1.0, 0.1728], ["C", 0.6667, 0.3333, 0.1728], ["C", 0.8333, 0.6667, 0.1728], ["C", 0.8333, 0.1667, 0.1728], ["Si", 1.0, 0.5, 0.2128], ["Si", 0.1667, 0.8333, 0.2128], ["Si", 0.0, 0.0, 0.2128], ["Si", 0.1667, 0.3333, 0.2128], ["Si", 0.3333, 0.6667, 0.2128], ["Si", 0.3333, 0.1667, 0.2128], ["Si", 0.5, 0.5, 0.2128], ["Si", 0.6667, 0.8333, 0.2128], ["Si", 0.5, 1.0, 0.2128], ["Si", 0.6667, 0.3333, 0.2128], ["Si", 0.8333, 0.6667, 0.2128], ["Si", 0.8333, 0.1667, 0.2128], ["C", 0.1667, 0.6667, 0.2262], ["C", 0.3333, 0.0, 0.2262], ["C", 0.1667, 0.1667, 0.2262], ["C", 0.3333, 0.5, 0.2262], ["C", 0.5, 0.8333, 0.2262], ["C", 0.5, 0.3333, 0.2262], ["C", 0.6667, 0.6667, 0.2262], ["C", 0.8333, 0.0, 0.2262], ["C", 0.6667, 0.1667, 0.2262], ["C", 0.8333, 0.5, 0.2262], ["C", 0.0, 0.8333, 0.2262], ["C", 0.0, 0.3333, 0.2262], ["H", 0.1667, 0.6667, 0.2488], ["H", 0.3333, 0.0, 0.2488], ["H", 0.1667, 0.1667, 0.2488], ["H", 0.3333, 0.5, 0.2488], ["H", 0.5, 0.8333, 0.2488], ["H", 0.5, 0.3333, 0.2488], ["H", 0.6667, 0.6667, 0.2488], ["H", 0.8333, 0.0, 0.2488], ["H", 0.6667, 0.1667, 0.2488], ["H", 0.8333, 0.5, 0.2488], ["H", 0.0, 0.8333, 0.2488], ["H", 0.0, 0.3333, 0.2488], ["O", 0.3207, 0.6649, 0.6101], ["O", 0.314, 0.7846, 0.8095], ["O", 0.3239, 0.1967, 0.6141], ["Si", 0.0614, 0.3685, 0.7392], ["O", 0.1321, 0.5317, 0.832], ["O", 0.8046, 0.9298, 0.6502], ["O", 0.5842, 0.6388, 0.7448], ["O", 0.0858, 0.0091, 0.7796], ["Zn", 0.8132, 0.0662, 0.8424], ["O", 0.9655, 0.8198, 0.6615], ["O", 0.2411, 0.3318, 0.8609], ["O", 0.1628, 0.4002, 0.7117], ["Si", 0.9853, 0.0332, 0.8981], ["O", 0.2966, 0.4678, 0.9092], ["Zn", 0.8501, 0.073, 0.6824], ["Zn", 0.9526, 0.5728, 0.7415], ["O", 0.0146, 0.0018, 0.6136], ["O", 0.5008, 0.3365, 0.9176], ["O", 0.4789, 0.6527, 0.7948], ["O", 0.296, 0.6765, 0.9632], ["O", 0.5933, 0.6047, 0.883], ["O", 0.8765, 0.2675, 0.8375], ["O", 0.1698, 0.8044, 0.6141], ["O", 0.8501, 0.7844, 0.7635], ["O", 0.3738, 0.7275, 0.8592], ["Zn", 0.9848, 0.1668, 0.9474], ["O", 0.2339, 0.6775, 0.659], ["Si", 0.8315, 0.839, 0.9486], ["O", 0.5245, 0.0326, 0.966], ["O", 0.8958, 0.3112, 0.725], ["O", 0.8468, 0.7094, 0.9682], ["Si", 0.003, 0.8317, 0.7789], ["O", 0.6767, 0.3236, 0.9671], ["O", 0.6916, 0.8367, 0.9648], ["O", 0.661, 0.8367, 0.6097], ["O", 0.9541, 0.269, 0.67], ["O", 0.6534, 0.0451, 0.6633], ["Si", 0.2966, 0.4132, 0.6935], ["Si", 0.5167, 0.7227, 0.7624], ["O", 0.6816, 0.8161, 0.8454], ["Si", 0.7237, 0.0309, 0.7868], ["O", 0.0878, 0.7665, 0.7616], ["O", 0.1582, 0.3215, 0.9645], ["Si", 0.6497, 0.9527, 0.6342], ["O", 0.381, 0.7172, 0.7483], ["Zn", 0.237, 0.0056, 0.9376], ["O", 0.6774, 0.3737, 0.6159], ["Zn", 0.6245, 0.5407, 0.9226], ["O", 0.7376, 0.1555, 0.7654], ["Si", 0.5295, 0.0294, 0.6869], ["Zn", 0.5097, 0.5104, 0.8069], ["O", 0.9051, 0.5224, 0.8494], ["Si", 0.7578, 0.1445, 0.7317], ["O", 0.7985, 0.7286, 0.7073], ["Si", 0.1658, 0.3549, 0.8886], ["O", 0.0143, 0.5332, 0.9659], ["O", 0.0821, 0.5094, 0.7555], ["Zn", 0.235, 0.7127, 0.7707], ["Si", 0.1493, 0.6765, 0.9509], ["O", 0.6499, 0.1892, 0.92], ["O", 0.3789, 0.3483, 0.7106], ["Zn", 0.6054, 0.3755, 0.8463], ["O", 0.4689, 0.4946, 0.6139], ["Si", 0.9846, 0.4201, 0.8493], ["Zn", 0.971, 0.7358, 0.9061], ["Si", 0.2582, 0.2374, 0.8347], ["O", 0.9433, 0.5931, 0.6925], ["Si", 0.6489, 0.4015, 0.649], ["O", 0.4375, 0.8569, 0.6949], ["O", 0.8813, 0.7378, 0.8655], ["Zn", 0.3398, 0.3548, 0.9415], ["Si", 0.907, 0.8721, 0.6349], ["O", 0.7976, 0.7265, 0.9212], ["Si", 0.2422, 0.7022, 0.8382], ["O", 0.7582, 0.5224, 0.7438], ["O", 0.1426, 0.77, 0.8536], ["O", 0.3159, 0.1659, 0.964], ["O", 0.4789, 0.3514, 0.6527], ["O", 0.8663, 0.9814, 0.9244], ["Si", 0.5232, 0.2094, 0.903], ["O", 0.8334, 0.7257, 0.6136], ["O", 0.396, 0.5857, 0.6859], ["Zn", 0.8911, 0.393, 0.6847], ["O", 0.6777, 0.568, 0.8327], ["Si", 0.189, 0.6707, 0.6264], ["O", 0.1685, 0.8308, 0.9662], ["O", 0.1871, 0.336, 0.6124], ["O", 0.1167, 0.695, 0.919], ["O", 0.3708, 0.0531, 0.9062], ["O", 0.5323, 0.9852, 0.6147], ["Zn", 0.0129, 0.2781, 0.6342], ["Si", 0.3925, 0.7246, 0.674], ["Zn", 0.6006, 0.6584, 0.6405], ["O", 0.6468, 0.8856, 0.7686], ["O", 0.0908, 0.2071, 0.9089], ["O", 0.4265, 0.3289, 0.8237], ["O", 0.7207, 0.5787, 0.6587], ["Si", 0.7062, 0.6907, 0.8569], ["O", 0.0669, 0.2441, 0.7583], ["Si", 0.9702, 0.6951, 0.8421], ["O", 0.616, 0.123, 0.7148], ["Zn", 0.517, 0.8087, 0.8233], ["O", 0.0508, 0.4066, 0.8806], ["O", 0.6428, 0.0134, 0.8164], ["Zn", 0.4217, 0.6184, 0.8831], ["Zn", 0.4327, 0.2344, 0.6928], ["O", 0.0848, 0.9562, 0.9049], ["O", 0.5248, 0.7828, 0.6507], ["O", 0.9846, 0.9834, 0.9666], ["O", 0.82, 0.1347, 0.6146], ["Si", 0.746, 0.6645, 0.7399], ["O", 0.8863, 0.0661, 0.7968], ["O", 0.8118, 0.1731, 0.9652], ["Si", 0.8633, 0.6776, 0.6818], ["O", 0.6974, 0.3293, 0.6718], ["O", 0.973, 0.7585, 0.8113], ["Si", 0.3406, 0.337, 0.6326], ["O", 0.2176, 0.0794, 0.844], ["Zn", 0.2464, 0.9869, 0.8733], ["Si", 0.6642, 0.1781, 0.9531], ["O", 0.5715, 0.2344, 0.8709], ["O", 0.5057, 0.5083, 0.9629], ["O", 0.0377, 0.5224, 0.6154], ["O", 0.1604, 0.2438, 0.8091], ["O", 0.8062, 0.034, 0.7204], ["O", 0.9336, 0.0377, 0.8678], ["O", 0.4147, 0.073, 0.677], ["Si", 0.0515, 0.1402, 0.7848], ["O", 0.2498, 0.3392, 0.6609]]}, "structure_after_r2scan": {"lattice_angstrom": [[9.228, 5.328, 0.0], [-9.228, 5.328, 0.0], [0.0, 0.0, 47.32]], "sites_fractional": [["Si", 0.005, 0.5021, 0.5798], ["Si", 0.1682, 0.8292, 0.5797], ["Si", 0.0029, 0.0006, 0.5787], ["Si", 0.17, 0.3331, 0.5779], ["Si", 0.3335, 0.6667, 0.576], ["Si", 0.3316, 0.1678, 0.5799], ["Si", 0.4945, 0.498, 0.5784], ["Si", 0.664, 0.832, 0.5759], ["Si", 0.5073, 0.9969, 0.5814], ["Si", 0.6685, 0.3385, 0.5816], ["Si", 0.8345, 0.6767, 0.5798], ["Si", 0.8328, 0.1627, 0.5803], ["C", 0.1659, 0.6659, 0.5642], ["C", 0.3366, 0.0001, 0.569], ["C", 0.1666, 0.1657, 0.5651], ["C", 0.3329, 0.4995, 0.5643], ["C", 0.4993, 0.8337, 0.564], ["C", 0.5008, 0.3334, 0.5666], ["C", 0.6639, 0.6633, 0.5656], ["C", 0.8349, 0.9987, 0.5652], ["C", 0.668, 0.1699, 0.5677], ["C", 0.8364, 0.5053, 0.5685], ["C", 0.0042, 0.8349, 0.566], ["C", 0.0004, 0.3328, 0.567], ["Si", 0.1658, 0.6664, 0.5253], ["Si", 0.3343, 0.0, 0.5271], ["Si", 0.1663, 0.1661, 0.5257], ["Si", 0.3332, 0.4997, 0.5252], ["Si", 0.4996, 0.8339, 0.5251], ["Si", 0.5003, 0.3331, 0.5264], ["Si", 0.6658, 0.6652, 0.5257], ["Si", 0.834, 0.0003, 0.5258], ["Si", 0.6664, 0.1672, 0.527], ["Si", 0.8341, 0.5011, 0.5269], ["Si", 0.0009, 0.8333, 0.5261], ["Si", 0.9998, 0.3331, 0.5264], ["C", 0.1667, 0.5, 0.5127], ["C", 0.3333, 0.8333, 0.5127], ["C", 0.1667, 1.0, 0.5127], ["C", 0.3333, 0.3333, 0.5127], ["C", 0.5, 0.6667, 0.5127], ["C", 0.5, 0.1667, 0.5127], ["C", 0.6667, 0.5, 0.5127], ["C", 0.8333, 0.8333, 0.5127], ["C", 0.6667, 1.0, 0.5127], ["C", 0.8333, 0.3333, 0.5127], ["C", 0.0, 0.6667, 0.5127], ["C", 0.0, 0.1667, 0.5127], ["Si", 0.1667, 0.5, 0.4727], ["Si", 0.3333, 0.8333, 0.4727], ["Si", 0.1667, 1.0, 0.4727], ["Si", 0.3333, 0.3333, 0.4727], ["Si", 0.5, 0.6667, 0.4727], ["Si", 0.5, 0.1667, 0.4727], ["Si", 0.6667, 0.5, 0.4727], ["Si", 0.8333, 0.8333, 0.4727], ["Si", 0.6667, 1.0, 0.4727], ["Si", 0.8333, 0.3333, 0.4727], ["Si", 0.0, 0.6667, 0.4727], ["Si", 0.0, 0.1667, 0.4727], ["C", 0.1667, 0.6667, 0.4594], ["C", 0.3333, 0.0, 0.4594], ["C", 0.1667, 0.1667, 0.4594], ["C", 0.3333, 0.5, 0.4594], ["C", 0.5, 0.8333, 0.4594], ["C", 0.5, 0.3333, 0.4594], ["C", 0.6667, 0.6667, 0.4594], ["C", 0.8333, 0.0, 0.4594], ["C", 0.6667, 0.1667, 0.4594], ["C", 0.8333, 0.5, 0.4594], ["C", 0.0, 0.8333, 0.4594], ["C", 0.0, 0.3333, 0.4594], ["Si", 0.1667, 0.6667, 0.4195], ["Si", 0.3333, 0.0, 0.4195], ["Si", 0.1667, 0.1667, 0.4195], ["Si", 0.3333, 0.5, 0.4195], ["Si", 0.5, 0.8333, 0.4195], ["Si", 0.5, 0.3333, 0.4195], ["Si", 0.6667, 0.6667, 0.4195], ["Si", 0.8333, 0.0, 0.4195], ["Si", 0.6667, 0.1667, 0.4195], ["Si", 0.8333, 0.5, 0.4195], ["Si", 0.0, 0.8333, 0.4195], ["Si", 0.0, 0.3333, 0.4195], ["C", 1.0, 0.5, 0.4063], ["C", 0.1667, 0.8333, 0.4063], ["C", 0.0, 0.0, 0.4063], ["C", 0.1667, 0.3333, 0.4063], ["C", 0.3333, 0.6667, 0.4063], ["C", 0.3333, 0.1667, 0.4063], ["C", 0.5, 0.5, 0.4063], ["C", 0.6667, 0.8333, 0.4063], ["C", 0.5, 1.0, 0.4063], ["C", 0.6667, 0.3333, 0.4063], ["C", 0.8333, 0.6667, 0.4063], ["C", 0.8333, 0.1667, 0.4063], ["Si", 1.0, 0.5, 0.3663], ["Si", 0.1667, 0.8333, 0.3663], ["Si", 0.0, 0.0, 0.3663], ["Si", 0.1667, 0.3333, 0.3663], ["Si", 0.3333, 0.6667, 0.3663], ["Si", 0.3333, 0.1667, 0.3663], ["Si", 0.5, 0.5, 0.3663], ["Si", 0.6667, 0.8333, 0.3663], ["Si", 0.5, 1.0, 0.3663], ["Si", 0.6667, 0.3333, 0.3663], ["Si", 0.8333, 0.6667, 0.3663], ["Si", 0.8333, 0.1667, 0.3663], ["C", 0.1667, 0.6667, 0.353], ["C", 0.3333, 0.0, 0.353], ["C", 0.1667, 0.1667, 0.353], ["C", 0.3333, 0.5, 0.353], ["C", 0.5, 0.8333, 0.353], ["C", 0.5, 0.3333, 0.353], ["C", 0.6667, 0.6667, 0.353], ["C", 0.8333, 0.0, 0.353], ["C", 0.6667, 0.1667, 0.353], ["C", 0.8333, 0.5, 0.353], ["C", 0.0, 0.8333, 0.353], ["C", 0.0, 0.3333, 0.353], ["H", 0.1667, 0.6667, 0.3303], ["H", 0.3333, 0.0, 0.3303], ["H", 0.1667, 0.1667, 0.3303], ["H", 0.3333, 0.5, 0.3303], ["H", 0.5, 0.8333, 0.3303], ["H", 0.5, 0.3333, 0.3303], ["H", 0.6667, 0.6667, 0.3303], ["H", 0.8333, 0.0, 0.3303], ["H", 0.6667, 0.1667, 0.3303], ["H", 0.8333, 0.5, 0.3303], ["H", 0.0, 0.8333, 0.3303], ["H", 0.0, 0.3333, 0.3303], ["Si", 0.999, 0.5026, 0.0007], ["Si", 0.1659, 0.8327, 0.0018], ["Si", 0.9985, 0.9959, 0.0015], ["Si", 0.1641, 0.3303, 0.9987], ["Si", 0.3269, 0.6654, 0.9982], ["Si", 0.3291, 0.1648, 0.9986], ["Si", 0.5019, 0.5005, 0.9973], ["Si", 0.6677, 0.8303, 0.9992], ["Si", 0.5012, 0.0017, 0.0006], ["Si", 0.6664, 0.3333, 0.0012], ["Si", 0.8342, 0.671, 0.0017], ["Si", 0.8301, 0.1662, 0.0016], ["C", 0.1658, 0.6666, 0.0144], ["C", 0.3334, 0.0005, 0.0128], ["C", 0.1646, 0.1653, 0.0132], ["C", 0.3324, 0.5, 0.0109], ["C", 0.4986, 0.8312, 0.0111], ["C", 0.4977, 0.3323, 0.0121], ["C", 0.6639, 0.6648, 0.0136], ["C", 0.8318, 0.9997, 0.0133], ["C", 0.6659, 0.1665, 0.0149], ["C", 0.8322, 0.5013, 0.0133], ["C", 0.0022, 0.8341, 0.015], ["C", 0.9987, 0.3337, 0.0125], ["Si", 0.1667, 0.6665, 0.0536], ["Si", 0.3334, 0.0005, 0.0531], ["Si", 0.1665, 0.1665, 0.053], ["Si", 0.3334, 0.5002, 0.052], ["Si", 0.4996, 0.8322, 0.0524], ["Si", 0.4992, 0.3333, 0.0525], ["Si", 0.6653, 0.6657, 0.0531], ["Si", 0.8329, 0.9998, 0.0533], ["Si", 0.6665, 0.1665, 0.054], ["Si", 0.833, 0.5003, 0.0533], ["Si", 0.0008, 0.8336, 0.054], ["Si", 0.0, 0.3334, 0.053], ["C", 0.1667, 0.5, 0.0664], ["C", 0.3333, 0.8333, 0.0664], ["C", 0.1667, 1.0, 0.0664], ["C", 0.3333, 0.3333, 0.0664], ["C", 0.5, 0.6667, 0.0664], ["C", 0.5, 0.1667, 0.0664], ["C", 0.6667, 0.5, 0.0664], ["C", 0.8333, 0.8333, 0.0664], ["C", 0.6667, 1.0, 0.0664], ["C", 0.8333, 0.3333, 0.0664], ["C", 0.0, 0.6667, 0.0664], ["C", 0.0, 0.1667, 0.0664], ["Si", 0.1667, 0.5, 0.1064], ["Si", 0.3333, 0.8333, 0.1064], ["Si", 0.1667, 1.0, 0.1064], ["Si", 0.3333, 0.3333, 0.1064], ["Si", 0.5, 0.6667, 0.1064], ["Si", 0.5, 0.1667, 0.1064], ["Si", 0.6667, 0.5, 0.1064], ["Si", 0.8333, 0.8333, 0.1064], ["Si", 0.6667, 1.0, 0.1064], ["Si", 0.8333, 0.3333, 0.1064], ["Si", 0.0, 0.6667, 0.1064], ["Si", 0.0, 0.1667, 0.1064], ["C", 0.1667, 0.6667, 0.1197], ["C", 0.3333, 0.0, 0.1197], ["C", 0.1667, 0.1667, 0.1197], ["C", 0.3333, 0.5, 0.1197], ["C", 0.5, 0.8333, 0.1197], ["C", 0.5, 0.3333, 0.1197], ["C", 0.6667, 0.6667, 0.1197], ["C", 0.8333, 0.0, 0.1197], ["C", 0.6667, 0.1667, 0.1197], ["C", 0.8333, 0.5, 0.1197], ["C", 0.0, 0.8333, 0.1197], ["C", 0.0, 0.3333, 0.1197], ["Si", 0.1667, 0.6667, 0.1596], ["Si", 0.3333, 0.0, 0.1596], ["Si", 0.1667, 0.1667, 0.1596], ["Si", 0.3333, 0.5, 0.1596], ["Si", 0.5, 0.8333, 0.1596], ["Si", 0.5, 0.3333, 0.1596], ["Si", 0.6667, 0.6667, 0.1596], ["Si", 0.8333, 0.0, 0.1596], ["Si", 0.6667, 0.1667, 0.1596], ["Si", 0.8333, 0.5, 0.1596], ["Si", 0.0, 0.8333, 0.1596], ["Si", 0.0, 0.3333, 0.1596], ["C", 1.0, 0.5, 0.1728], ["C", 0.1667, 0.8333, 0.1728], ["C", 0.0, 0.0, 0.1728], ["C", 0.1667, 0.3333, 0.1728], ["C", 0.3333, 0.6667, 0.1728], ["C", 0.3333, 0.1667, 0.1728], ["C", 0.5, 0.5, 0.1728], ["C", 0.6667, 0.8333, 0.1728], ["C", 0.5, 1.0, 0.1728], ["C", 0.6667, 0.3333, 0.1728], ["C", 0.8333, 0.6667, 0.1728], ["C", 0.8333, 0.1667, 0.1728], ["Si", 1.0, 0.5, 0.2128], ["Si", 0.1667, 0.8333, 0.2128], ["Si", 0.0, 0.0, 0.2128], ["Si", 0.1667, 0.3333, 0.2128], ["Si", 0.3333, 0.6667, 0.2128], ["Si", 0.3333, 0.1667, 0.2128], ["Si", 0.5, 0.5, 0.2128], ["Si", 0.6667, 0.8333, 0.2128], ["Si", 0.5, 1.0, 0.2128], ["Si", 0.6667, 0.3333, 0.2128], ["Si", 0.8333, 0.6667, 0.2128], ["Si", 0.8333, 0.1667, 0.2128], ["C", 0.1667, 0.6667, 0.2262], ["C", 0.3333, 0.0, 0.2262], ["C", 0.1667, 0.1667, 0.2262], ["C", 0.3333, 0.5, 0.2262], ["C", 0.5, 0.8333, 0.2262], ["C", 0.5, 0.3333, 0.2262], ["C", 0.6667, 0.6667, 0.2262], ["C", 0.8333, 0.0, 0.2262], ["C", 0.6667, 0.1667, 0.2262], ["C", 0.8333, 0.5, 0.2262], ["C", 0.0, 0.8333, 0.2262], ["C", 0.0, 0.3333, 0.2262], ["H", 0.1667, 0.6667, 0.2488], ["H", 0.3333, 0.0, 0.2488], ["H", 0.1667, 0.1667, 0.2488], ["H", 0.3333, 0.5, 0.2488], ["H", 0.5, 0.8333, 0.2488], ["H", 0.5, 0.3333, 0.2488], ["H", 0.6667, 0.6667, 0.2488], ["H", 0.8333, 0.0, 0.2488], ["H", 0.6667, 0.1667, 0.2488], ["H", 0.8333, 0.5, 0.2488], ["H", 0.0, 0.8333, 0.2488], ["H", 0.0, 0.3333, 0.2488], ["O", 0.3183, 0.6631, 0.6101], ["O", 0.3196, 0.7583, 0.8098], ["O", 0.3204, 0.1881, 0.6137], ["Si", 0.0609, 0.3302, 0.7405], ["O", 0.139, 0.5051, 0.8314], ["O", 0.7956, 0.9181, 0.6494], ["O", 0.5893, 0.5967, 0.7464], ["O", 0.0898, 0.9702, 0.7795], ["Zn", 0.8192, 0.0335, 0.8412], ["O", 0.9594, 0.8144, 0.6617], ["O", 0.2426, 0.2974, 0.8606], ["O", 0.1609, 0.3697, 0.713], ["Si", 0.9861, 0.0113, 0.8984], ["O", 0.3007, 0.4437, 0.9083], ["Zn", 0.848, 0.0615, 0.6813], ["Zn", 0.9441, 0.5147, 0.7517], ["O", 0.0114, 0.9955, 0.6137], ["O", 0.502, 0.3161, 0.918], ["O", 0.4803, 0.6189, 0.7954], ["O", 0.2956, 0.6687, 0.9636], ["O", 0.595, 0.5729, 0.8831], ["O", 0.8894, 0.2368, 0.8355], ["O", 0.1658, 0.7983, 0.6143], ["O", 0.8541, 0.7428, 0.764], ["O", 0.3783, 0.7016, 0.8594], ["Zn", 0.9841, 0.1551, 0.947], ["O", 0.2296, 0.6675, 0.6592], ["Si", 0.828, 0.8274, 0.9486], ["O", 0.5244, 0.0279, 0.9662], ["O", 0.8968, 0.2859, 0.7269], ["O", 0.8466, 0.7021, 0.9683], ["Si", 0.0058, 0.7936, 0.7801], ["O", 0.6781, 0.3174, 0.9669], ["O", 0.6901, 0.8288, 0.9648], ["O", 0.6505, 0.8238, 0.6098], ["O", 0.9502, 0.2583, 0.6707], ["O", 0.6436, 0.0256, 0.664], ["Si", 0.2945, 0.3912, 0.6936], ["Si", 0.5185, 0.6817, 0.7624], ["O", 0.6864, 0.7842, 0.8455], ["Si", 0.7237, 0.9922, 0.7861], ["O", 0.0882, 0.72, 0.7649], ["O", 0.1546, 0.3139, 0.9642], ["Si", 0.6328, 0.9281, 0.6354], ["O", 0.3794, 0.668, 0.7479], ["Zn", 0.2372, 0.9943, 0.9384], ["O", 0.676, 0.3637, 0.6161], ["Zn", 0.6239, 0.5207, 0.9242], ["O", 0.7363, 0.1194, 0.7658], ["Si", 0.5221, 0.0078, 0.6883], ["Zn", 0.5028, 0.4715, 0.8071], ["O", 0.9075, 0.4878, 0.8487], ["Si", 0.7565, 0.1183, 0.7318], ["O", 0.8005, 0.696, 0.708], ["Si", 0.1713, 0.3287, 0.8878], ["O", 0.0127, 0.5262, 0.9663], ["O", 0.0851, 0.4628, 0.7606], ["Zn", 0.2436, 0.6751, 0.7718], ["Si", 0.149, 0.6671, 0.9513], ["O", 0.6549, 0.1767, 0.9202], ["O", 0.388, 0.3367, 0.7097], ["Zn", 0.6016, 0.3416, 0.8459], ["O", 0.4663, 0.4863, 0.6137], ["Si", 0.9907, 0.3894, 0.8481], ["Zn", 0.9646, 0.7137, 0.9073], ["Si", 0.2562, 0.1989, 0.8347], ["O", 0.9485, 0.5772, 0.6847], ["Si", 0.6436, 0.3896, 0.6488], ["O", 0.4336, 0.8352, 0.6966], ["O", 0.8803, 0.6999, 0.8665], ["Zn", 0.3381, 0.3404, 0.9418], ["Si", 0.9032, 0.8649, 0.6347], ["O", 0.7921, 0.711, 0.9216], ["Si", 0.2465, 0.6753, 0.8384], ["O", 0.7642, 0.4832, 0.7428], ["O", 0.1445, 0.738, 0.8542], ["O", 0.3128, 0.1575, 0.9641], ["O", 0.4745, 0.3415, 0.6521], ["O", 0.8644, 0.9658, 0.9239], ["Si", 0.523, 0.1886, 0.9035], ["O", 0.8306, 0.7197, 0.6134], ["O", 0.3837, 0.564, 0.6859], ["Zn", 0.8802, 0.3756, 0.685], ["O", 0.6751, 0.5332, 0.8327], ["Si", 0.185, 0.6646, 0.6267], ["O", 0.1674, 0.8217, 0.9662], ["O", 0.1881, 0.3333, 0.6127], ["O", 0.1162, 0.6805, 0.9191], ["O", 0.3716, 0.0319, 0.9077], ["O", 0.5331, 0.9785, 0.6149], ["Zn", 0.0123, 0.2767, 0.6346], ["Si", 0.3827, 0.705, 0.6749], ["Zn", 0.5975, 0.6433, 0.6403], ["O", 0.6443, 0.848, 0.7676], ["O", 0.0943, 0.1845, 0.909], ["O", 0.4237, 0.2899, 0.8232], ["O", 0.7178, 0.5672, 0.6578], ["Si", 0.7073, 0.6565, 0.857], ["O", 0.0656, 0.1992, 0.7574], ["Si", 0.9723, 0.6611, 0.843], ["O", 0.6151, 0.103, 0.7157], ["Zn", 0.5207, 0.7763, 0.8236], ["O", 0.0554, 0.3787, 0.8797], ["O", 0.6469, 0.9791, 0.816], ["Zn", 0.4301, 0.5959, 0.8829], ["Zn", 0.4489, 0.2262, 0.6922], ["O", 0.0835, 0.9336, 0.9061], ["O", 0.5143, 0.7625, 0.6512], ["O", 0.9821, 0.9758, 0.9666], ["O", 0.8331, 0.147, 0.6141], ["Si", 0.7514, 0.6264, 0.7399], ["O", 0.8851, 0.0219, 0.7956], ["O", 0.813, 0.1662, 0.9654], ["Si", 0.8653, 0.6627, 0.6799], ["O", 0.6815, 0.3139, 0.6732], ["O", 0.9704, 0.7266, 0.8128], ["Si", 0.3353, 0.3261, 0.6323], ["O", 0.2174, 0.0423, 0.8446], ["Zn", 0.2474, 0.9571, 0.875], ["Si", 0.6663, 0.1712, 0.9534], ["O", 0.5657, 0.2033, 0.8711], ["O", 0.5051, 0.4978, 0.9627], ["O", 0.0363, 0.5161, 0.6152], ["O", 0.1565, 0.202, 0.8091], ["O", 0.8027, 0.0093, 0.719], ["O", 0.9383, 0.01, 0.8675], ["O", 0.4069, 0.0505, 0.6787], ["Si", 0.0514, 0.0988, 0.7844], ["O", 0.2422, 0.3181, 0.6611]]}, "definitions": "The barrier for holes is the channel's valence edge less the insulator's, and that for electrons is the insulator's conduction edge less the channel's. By our own rule, the glass's valence edge passes over one filled level for every 20 anions, which in oxides usually puts it 0.2 to 0.7 eV under the highest, and with nitrogen can put it further. Its conduction edge passes over up to as many empty levels that are spread over fewer than ten atoms.", "run_times": ["r²SCAN and HSE06 on the channel's crystal (8 atoms): 8 s on 16 vCPUs (Intel Xeon).", "melt, quench and vibrations of the glass with PET-MAD, 6 runs (122 atoms): 2,697 to 2,878 s each on 4 vCPUs (AMD EPYC).", "r²SCAN relaxation of the glass in the DFT code, 6 runs (122 atoms): 126 to 571 s each on 16 vCPUs (AMD EPYC).", "levels of the glass in the DFT code, once with HSE06 and twice with dielectric-dependent PBE0, 6 runs (122 atoms): 327 to 567 s each on 16 vCPUs (AMD EPYC, Intel Xeon).", "melt and quench of the insulator on the channel with PET-MAD, 10 runs (297 atoms): 1,307 to 3,585 s each on 16 vCPUs (AMD EPYC).", "r²SCAN relaxation of the stack in the DFT code, 10 runs (393 atoms): 208 to 593 s each on 16 vCPUs (Intel Xeon)."]}